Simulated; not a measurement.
{"formula": "LiCo(SeO4)2", "space_group": "C2/m", "property": "electric field gradients and quadrupole couplings", "method": {"name": "r²SCAN+U (U = 2.3 eV on Co)", "program": "dft", "known_error": "In our tests on 74 crystals, none a known magnet or with a U, 83 quadrupole couplings lay typically 10% from the measured ones, but small ones can be far off, and in four salts with nearly degenerate d orbitals Fe's Mössbauer splittings were mostly 1.6 to 3 times too large."}, "notes": ["The gradients are for atoms at rest. Vzz is the tensor's principal value of largest size. A coupling is the size of eQVzz/h, for the isotope's tabulated quadrupole moment Q (Stone, IAEA, INDC(NDS)-0833, 2021). A site's number counts its element's sites in the structure's order.", "The gradients are those of the magnetic state, whose order, uneven filling of the orbitals or slight distortion can give a site a gradient or an asymmetry that the structure's symmetry forbids. Where it makes a site's atoms differ, the largest is given. An NQR line leaves out the hyperfine field of that order, which would split it.", "The remaining notes are on the crystal's structure and ground state.", "In our tests on oxides, the gap in r²SCAN with a U missed measured ones by 0.5 eV on average, and was about as often too wide as too narrow.", "r²SCAN+U can choose the wrong magnetic order, or give one to a crystal that really has none."], "caution": "The crystal's structure or ground state is in some doubt; see the notes after the results.", "values": {"sites": {"Li": {"Vzz_1e21_V_per_m2": -0.163, "asymmetry": 0.01, "isotope": "7Li", "quadrupole_coupling_size_MHz": 0.158, "highest_NQR_line_MHz": 0.079}, "Co": {"Vzz_1e21_V_per_m2": -19.1, "asymmetry": 0.35, "Vzz_axis": "at 60° to its shortest bond (to O)", "isotope": "59Co", "quadrupole_coupling_size_MHz": 194, "highest_NQR_line_MHz": 41.0}, "Se": {"Vzz_1e21_V_per_m2": -6.03, "asymmetry": 0.44}, "O1": {"Vzz_1e21_V_per_m2": 17.0, "asymmetry": 0.21, "isotope": "17O", "quadrupole_coupling_size_MHz": 10.5, "highest_NQR_line_MHz": 3.13}, "O2": {"Vzz_1e21_V_per_m2": 18.4, "asymmetry": 0.15, "isotope": "17O", "quadrupole_coupling_size_MHz": 11.4, "highest_NQR_line_MHz": 3.4}, "O3": {"Vzz_1e21_V_per_m2": 17.2, "asymmetry": 0.29, "isotope": "17O", "quadrupole_coupling_size_MHz": 10.7, "highest_NQR_line_MHz": 3.15}}}, "structure": {"cell": {"a": 8.104, "b": 5.437, "c": 6.488, "beta": 91.59}, "sites": [["Li", "2a", 0, 0, 0], ["Co", "2c", 0, 0, 0.5], ["Se", "4i", 0.3486, 0, 0.2614], ["O", "4i", 0.2379, 0, 0.4731], ["O", "4i", 0.2424, 0, 0.0496], ["O", "8j", 0.0284, 0.2536, 0.7269]], "relaxed_in": "r²SCAN+U (U = 2.3 eV on Co)", "starting_structure": "a calculated one, made by putting other elements into a structure from the Materials Project or the Crystallography Open Database and relaxing it with the learned potential PET-OMat"}, "ground_state": {"method": "r²SCAN+U", "program": "dft", "energy_above_hull_meV_per_atom": 31, "magnetic_order": "antiferromagnetic", "kind_of_order_is_decided_in_this_method": false}, "notes_on_the_results": {"notes": ["By Löwdin's projections, Co's d orbitals hold 6.83 electrons, and dxy + dx²−y² − (dxz + dyz)/2 − dz² is −0.64, with z along the axis of Vzz. These counts move charge from anions to cations, so they compare only between sites with like neighbours, and to about 0.03 electron. A positive imbalance makes Vzz more positive, but uneven p orbitals, which aren't counted, often outweigh it.", "The remaining notes are on the crystal's structure and ground state.", "The electrons with a U may settle in several states, and this is the lowest that a search found in this cell."]}, "run_times": {"this_property": ["r²SCAN+U single point with electric field gradients (24 atoms, 140 k-points, spin-polarised): 79 s on 16 vCPUs (Intel Xeon).", "r²SCAN+U single point (24 atoms, 140 k-points, spin-polarised): 77 s on 16 vCPUs (Intel Xeon).", "Together these used 42 vCPU-minutes."]}}